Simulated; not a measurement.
{"formula": "Mn3Pd4Ga", "space_group": "I4/mmm", "property": "electric field gradients and quadrupole couplings", "method": {"name": "r²SCAN", "program": "our DFT code", "known_error": "In our tests on 74 crystals, none a known magnet or with a U, 83 quadrupole couplings lay typically 10% from the measured ones, but small ones can be far off, and in four salts with nearly degenerate d orbitals Fe's Mössbauer splittings were mostly 1.6 to 3 times too large."}, "notes": ["The gradients are for atoms at rest. Vzz is the tensor's principal value of largest size. A coupling is the size of eQVzz/h, for the isotope's tabulated quadrupole moment Q (Stone, IAEA, INDC(NDS)-0833, 2021). A site's number counts its element's sites in the structure's order.", "The gradient at Pd is what is left of large parts that cancel. In our repeats of gradients over 0.3 × 10²¹ V/m² that passed our other checks, our DFT code's and VASP's sizes differed by over a quarter at 3 of 36 sites of Pd and 12 of 55 of Pt.", "The remaining notes are on the crystal's structure and ground state.", "r²SCAN can give a metal moments that are too large, or that the real one lacks, and can choose the wrong order.", "r²SCAN's large moments on Mn made several metals' volumes over 5% too large in our tests."], "caution": "Some of these results are doubtful; see the notes after them.", "values": {"sites": {"Mn1": {"Vzz_1e21_V_per_m2": -2.79, "asymmetry": 0.0, "isotope": "55Mn", "quadrupole_coupling_size_MHz": 22.2, "highest_NQR_line_MHz": 6.67}, "Mn2": {"Vzz_1e21_V_per_m2": -2.09, "asymmetry": 0.0, "isotope": "55Mn", "quadrupole_coupling_size_MHz": 16.7, "highest_NQR_line_MHz": 5.01}, "Pd": {"Vzz_1e21_V_per_m2": 5.04, "asymmetry": 0.55, "isotope": "105Pd", "quadrupole_coupling_size_MHz": 80.5, "highest_NQR_line_MHz": 22.9}, "Ga": {"Vzz_1e21_V_per_m2": -1.16, "asymmetry": 0.0, "Vzz_axis": "along c", "isotope": "69Ga", "quadrupole_coupling_size_MHz": 4.79, "highest_NQR_line_MHz": 2.39}}}, "structure": {"cell": {"a": 4.037, "c": 14.44}, "sites": [["Mn", "2a", 0, 0, 0], ["Mn", "4e", 0, 0, 0.2504], ["Pd", "8g", 0, 0.5, 0.1222], ["Ga", "2b", 0, 0, 0.5]], "relaxed_in": "r²SCAN", "starting_structure": "a calculated one from the Alexandria database"}, "ground_state": {"method": "r²SCAN", "program": "our DFT code", "energy_above_hull_meV_per_atom": 17, "magnetic_order": "ferrimagnetic", "kind_of_order_is_decided_in_this_method": false}, "notes_on_the_results": {"notes": ["By Löwdin's projections, Ga's p orbital along the axis of Vzz holds 0.90 electrons, and the two across it 0.85 each on average. These counts move charge from anions to cations, so they compare only between sites with like neighbours, and to about 0.03 electron. In our tests an imbalance of under 0.2 electron followed the gradient poorly.", "At Mn1, Mn2 and Pd, a coarser mesh of k-points may change the gradient by up to a quarter, or by 0.04 × 10²¹ V/m² where it is small.", "The gradients are those of the magnetic state, whose order, uneven filling of the orbitals or slight distortion can give a site a gradient or an asymmetry that the structure's symmetry forbids. Where it makes a site's atoms differ, the largest is given. Vzz runs from +3.65 to +5.04 at Pd. An NQR line leaves out the hyperfine field of that order, which would split it.", "The remaining notes are on the crystal's structure and ground state.", "The magnetic order is undecided, since most of the net moment is that of Mn spins, alone or in chains or layers, on which the other spins' couplings largely cancel, and no order was obtained that differs only in that these alternate.", "In its magnetic order, a distortion shifts atoms by up to 0.02 Å, which is averaged out in the structure that is given."]}, "run_times": {"this_property": ["Our DFT code, r²SCAN single point with electric field gradients, 2 runs (8 atoms, spin-polarised): 54 s (1,728 k-points) and 97 s (3,200 k-points) on 16 vCPUs (AMD EPYC).", "Our DFT code, r²SCAN single point (8 atoms, 784 k-points, spin-polarised): 1.9 min on 4 vCPUs (AMD EPYC).", "Together these used 48 vCPU-minutes."]}}